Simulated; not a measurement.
{"formula": "C2H14N2O16P4Sc2", "space_group": "P2/c", "property": "spin–orbit splittings at the band edges", "method": {"name": "r²SCAN with spin–orbit coupling", "program": "dft", "known_error": "In our tests on 11 semiconductors with no atom heavier than tellurium, r²SCAN's split-off energies were typically 5% under the measured ones (in Carrier and Wei, arXiv:cond-mat/0403409), while its gaps are usually too narrow, and its spin splittings have had only one test against measurement (Sakano et al., arXiv:1205.3005)."}, "notes": ["The bands, and so the gap, were made self-consistent with spin–orbit coupling, with no atom moved.", "The crystal has an inversion, which with time reversal keeps every level twofold, so no band's spins are split.", "Coordinates of k are in the reciprocal axes of the conventional cell.", "The remaining notes are on the crystal's structure and ground state.", "The gap in r²SCAN+rVV10 is typically 20 to 30% too narrow, by our tests."], "structure": {"cell": {"a": 9.35, "b": 9.072, "c": 9.912, "beta": 119.68}, "sites": [["N", "4g", 0.1375, 0.2056, 0.1946], ["H", "4g", 0.0578, 0.0132, 0.6694], ["H", "4g", 0.1024, 0.1165, 0.4268], ["H", "4g", 0.1193, 0.2359, 0.0868], ["H", "4g", 0.1371, 0.2997, 0.254], ["H", "4g", 0.2527, 0.1594, 0.2524], ["H", "4g", 0.3952, 0.4098, 0.1316], ["H", "4g", 0.4629, 0.2918, 0.4934], ["Sc", "2e", 0, 0.6185, 0.25], ["Sc", "2f", 0.5, 0.8924, 0.25], ["C", "4g", 0.0125, 0.0943, 0.18], ["P", "4g", 0.234, 0.3994, 0.5633], ["P", "4g", 0.3286, 0.1556, 0.9748], ["O", "4g", 0.1167, 0.3523, 0.6189], ["O", "4g", 0.1447, 0.4405, 0.3905], ["O", "4g", 0.1641, 0.2342, 0.9112], ["O", "4g", 0.3247, 0.4608, 0.1645], ["O", "4g", 0.3433, 0.048, 0.0979], ["O", "4g", 0.3521, 0.0854, 0.8484], ["O", "4g", 0.3614, 0.2792, 0.5891], ["O", "4g", 0.4719, 0.2756, 0.0605]], "relaxed_in": "r²SCAN+rVV10", "starting_structure": "a measured one from the Crystallography Open Database"}, "values": {"r²SCAN_gap_without_the_coupling_eV": 5.72, "r²SCAN_gap_with_the_coupling_eV": 5.72, "valence_top_at": "near k = (0, 0.5, 0.33)", "conduction_bottom_at": "near k = (0.21, 0, −0.25)", "valence_spin_splitting_meV": 0, "valence_spin_splitting_coefficient_α_eV_Å": 0, "conduction_spin_splitting_meV": 0, "conduction_spin_splitting_coefficient_α_eV_Å": 0}, "ground_state": {"method": "r²SCAN+rVV10", "program": "dft", "energy_above_hull_meV_per_atom": 28, "magnetic_order": "none"}, "notes_on_the_results": {"notes": ["Without the coupling, neither edge is a threefold level that lies clear of the other bands, so no split-off energy is given."]}, "run_times": {"this_property": ["r²SCAN single point, 2 runs (80 atoms): 12 s (16 k-points) and 24 s (60 k-points) on 16 vCPUs (AMD EPYC).", "r²SCAN single point with band energies, 3 runs (80 atoms, 16 k-points): from 18 s (bands at 10 k-points) to 45 s (bands at 60 k-points) on 16 vCPUs, summing to 1.7 min.", "r²SCAN+SOC single point with band energies (80 atoms, 16 k-points, with a search for the band edges over many further k-points): 53 s on 16 vCPUs (AMD EPYC).", "Together these used 51 vCPU-minutes."]}}